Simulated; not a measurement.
{"formula": "NiCuZn5", "space_group": "P4/mmm", "property": "Bader charges", "method": {"name": "r²SCAN, with Bader's analysis of the density", "program": "our DFT code", "known_error": "In our tests on over 100 crystals, our DFT code's and VASP's mean charges of an element differed by 0.01 e in the median, and by about 0.3 e at most, in perchlorates, where our DFT code's match a calculation with all the electrons."}, "notes": ["A Bader charge is not an oxidation state: in a salt it's usually smaller, and in an alloy it also counts how the atoms share the space.", "Our own script averages the atoms' charges, and gives any maximum of the density on a bond between two like atoms of a non-metal or metalloid to those atoms.", "Electrons between the atoms, as in an electride, count as an atom's unless the density has a maximum there."], "structure": {"cell": {"a": 4.128, "c": 5.659}, "sites": [["Ni", "1a", 0, 0, 0], ["Cu", "1d", 0.5, 0.5, 0.5], ["Zn", "1b", 0, 0, 0.5], ["Zn", "4i", 0, 0.5, 0.2261]], "relaxed_in": "r²SCAN", "starting_structure": "a calculated one from the Alexandria database"}, "values": {"mean_charges_e": {"Ni": -0.44, "Cu": -0.29, "Zn": 0.15}, "mean_basin_volumes_Å3": {"Ni": 13.5, "Cu": 14.5, "Zn": 13.7}}, "ground_state": {"method": "r²SCAN", "program": "our DFT code", "energy_above_hull_meV_per_atom": 111, "magnetic_order": "none"}, "run_times": {"this_property": ["Our DFT code, r²SCAN single point with Bader charges (7 atoms, 864 k-points): 26 s on 4 vCPUs (AMD EPYC)."]}}